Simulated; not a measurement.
{"formula": "CdIn4As4S", "space_group": "R3m", "property": "surface energy and band edges", "of": {"face": "(1 0 -1 4)", "terminations": ["half a plane of InAs, with CdAs at 0.71 Å, InAs at 1.41 Å and InAs at 2.15 Å beneath it as cut", "half a plane of InAs, with InS at 0.73 Å beneath it as cut"]}, "method": {"name": "r²SCAN+rVV10 on a slab", "program": "dft"}, "notes": ["The cut leaves half of one plane on each side, and a face that ends in a whole plane can have very different values.", "The cut breaks 7.8 In–As (2.61 to 2.65 Å) and 2.6 Cd–S (2.62 Å) bonds per nm², for the two new faces together.", "The slab's two sides differ, so its energy and stress are their means, and any pair of numbers is in the order of the terminations.", "The slab is bare and stoichiometric. A learned potential (PET-OMat) chose its cut."], "caution": "Some of these results are doubtful; see the notes after them.", "values": {"mean_surface_energy_J_per_m2": null, "ionisation_energy_eV": null, "electron_affinity_eV": null}, "structure": {"cell": {"a": 4.275, "c": 52.262}, "sites": [["Cd", "3a", 0, 0, 0], ["In", "3a", 0, 0, 0.1996], ["In", "3a", 0, 0, 0.3983], ["In", "3a", 0, 0, 0.6003], ["In", "3a", 0, 0, 0.7988], ["As", "3a", 0, 0, 0.1489], ["As", "3a", 0, 0, 0.5496], ["As", "3a", 0, 0, 0.7481], ["As", "3a", 0, 0, 0.9504], ["S", "3a", 0, 0, 0.3504]], "relaxed_in": "r²SCAN+rVV10", "starting_structure": "a calculated one from the Materials Project", "slab": {"atoms": 100, "thickness_A": 17.8, "surface_cell": {"a": 8.55, "b": 18.11, "gamma": 90.0}}}, "ground_state": {"method": "r²SCAN+rVV10", "program": "dft", "energy_above_hull_meV_per_atom": 13, "magnetic_order": "none"}, "notes_on_the_results": {"notes": ["As cut, the slab seems to have an electric field inside, from a polar cut or from charge that passes between its sides, and it wasn't relaxed. Another termination of this face needn't have one. Such a field tilts a slab's levels, and makes its energy depend on its thickness. So its figures are unreliable, and none is given as a value.", "The remaining notes are on the crystal's structure and ground state.", "In r²SCAN+rVV10, a gap as narrow as this crystal's is often half the real one, or less."], "on_the_method": {"known_error": "None applies, since it gives no value."}}, "run_times": {"this_property": ["The learned potential PET-OMat, first guess at the structure, which DFT may not use (10 atoms): 10 s on 4 vCPUs (AMD EPYC).", "The learned potential PET-OMat, screening and relaxations of candidate slabs, 4 runs (at most 128 atoms): from 32 s (1 face) to 3.7 min (14 faces) on 16 vCPUs (Intel Xeon), summing to 6.8 min.", "r²SCAN+rVV10 relaxation in a fixed cell, 4 runs (6 k-points, cell with vacuum): from 83 s (50 atoms, 4 steps) to 3.4 min (80 atoms, 6 steps) on 16 vCPUs (AMD EPYC), summing to 8.9 min.", "r²SCAN+rVV10 single point, 24 runs: from 19 s (10 atoms, 112 k-points) to 11 min (100 atoms, 28 k-points, cell with vacuum) on 16 vCPUs (AMD EPYC), summing to 89 min.", "r²SCAN+rVV10 single point (10 atoms, 128 k-points): 36 s on 4 vCPUs (AMD EPYC).", "r²SCAN+rVV10 single point with band energies, 2 runs (80 atoms, cell with vacuum): 4.7 min (7 k-points, bands at 15 k-points) and 5.5 min (8 k-points, bands at 17 k-points) on 16 vCPUs (AMD EPYC).", "r²SCAN+rVV10 single point with band energies, 2 runs (10 atoms, bands at 1 k-point): 11 s (64 k-points) and 13 s (100 k-points) on 4 vCPUs (AMD EPYC).", "HSE06 single point (10 atoms, 64 k-points): 31 s on 16 vCPUs (AMD EPYC).", "HSE06 single point with band energies (10 atoms, 64 k-points, bands at 3 k-points): 47 s on 16 vCPUs (AMD EPYC).", "HSE06 single point (50 atoms, 3 k-points, cell with vacuum): 27 min on 16 vCPUs (AMD EPYC).", "HSE06 single point (50 atoms, 4 k-points, cell with vacuum): 35 min on 32 vCPUs (AMD EPYC).", "Together these used 57 vCPU-hours.", "These runs were for 8 cuts of its faces together."]}}